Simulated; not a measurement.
{"formula": "ScZr2ZnO", "space_group": "P4/mmm", "property": "optical response and colour of a metal", "method": {"name": "r²SCAN", "program": "dft", "known_error": "In our tests on 21 metals, its reflectance near 633 nm missed the measured one by 4 percentage points in the median, but by 19 to 28 in copper, TiN and AuAl₂, and in an earlier test by 38 in VN."}, "notes": ["The spectrum is that of independent particles, without local fields or spin–orbit coupling. The free electrons' damping isn't calculated, but taken as 0.1 eV. The transitions between bands are smeared by 0.1 eV, and their lifetimes, which would smooth peaks and dips, are left out.", "A reflectance is a flat surface's at normal incidence, and the colour is that of its mirror reflection in daylight. They and ε are means over polarisations. The film is free-standing and has that mean ε, and the sunlight is AM1.5G. The sphere is far smaller than the wavelength, and a value for a range is a mean over photon energy. The dip is the lowest clear local minimum from 390 to 750 nm, and its place is only rough.", "The lowest plasmon is taken as the first energy at which ε₁ rises through zero with an ε₂ under 2, or under 5 if that zero is sharp. The strongest peak of energy loss can lie far higher. Over 8 eV ε₁ often grazes zero, so the plasmon can be many eV wide, and another zero could have counted. Its energy hasn't been tested against measurement."], "values": {"unscreened_plasma_energy_of_free_electrons_eV": 3.54, "least_unscreened_plasma_energy_over_polarisations_eV": 3.29, "polarisation_of_plasmon_and_onset": "along c", "lowest_plasmon_eV": 9.23, "interband_onset_eV": null, "reflectance_percent": {"450 nm": 52, "550 nm": 52, "633 nm": 50, "650 nm": 51}, "permittivity_at_633_nm": {"ε1": 3.9, "ε2": 20}, "dip_in_reflectance": {"wavelength_nm": 580, "reflectance_percent": 50}, "interband_ε2": {"0.5 eV": 45, "0.75 eV": 28, "1 eV": 24, "1.25 eV": 21, "1.5 eV": 20, "2 eV": 19, "3 eV": 17, "5 eV": 6.2}, "colour_CIELAB": {"L*": 77, "a*": -2, "b*": -2, "C*": 2}, "sunlight_absorbed_by_an_opaque_piece_percent": 45, "daylight_through_a_10_nm_film_percent": 22, "width_of_hyperbolic_range_eV": 0.0, "absorption_of_a_small_sphere_in_water_um2_per_um3": {"400 to 700 nm": 13, "700 to 1350 nm": 6.0}, "mean_interband_ε2_from_800_to_2500_nm": 25}, "structure": {"cell": {"a": 4.441, "c": 4.278}, "sites": [["Sc", "1a", 0, 0, 0], ["Zr", "2e", 0, 0.5, 0.5], ["Zn", "1c", 0.5, 0.5, 0], ["O", "1b", 0, 0, 0.5]], "relaxed_in": "r²SCAN", "starting_structure": "a calculated one from the Alexandria database"}, "ground_state": {"method": "r²SCAN", "program": "dft", "energy_above_hull_meV_per_atom": 135, "magnetic_order": "none"}, "notes_on_the_results": {"notes": ["The free electrons' plasma energy is 3.54 eV (3.3 across c and 4.0 along c). The plasmon is given for light polarised along c, where the crystal conducts best. That polarisation's ε₁ first rises through zero at 0.88 eV, but with an ε₂ of 18 that is too damped to count as a plasmon. The lowest zero that is sharp, or has little loss, is the plasmon at 9.23 eV.", "Up to 8 eV, the mean ε₂ of the transitions between bands has a local peak of 8.8 at 6.0 eV. For light polarised along c, the ε₂ of the transitions between bands is already over 1 at 0.3 eV, the lowest energy that is looked at, so no onset is given. A clear window, in which it stays under 1 just above the plasmon, is looked for only where the plasmon lies under 5 eV.", "Between 0.5 and 5 eV, a small sphere of it in water absorbs with its most prominent peak at 4.52 eV, where its cross-section for each volume is 81 μm² per μm³ and ε is −1.9 + 5.3i. The sphere's plasmon needs ε₁ near −3.5 and a small ε₂.", "From 0.88 eV to 1.29 eV, ε₁ is negative for one polarisation and positive for another, and that is the widest of several such stretches. But to count as hyperbolic it has to be larger in size than ε₂ in both, and no such range is 0.05 eV wide. Within that stretch it comes nearest at 0.96 eV, where ε is −4.5 + 29i across c and 2.9 + 18i along c."]}, "run_times": {"this_property": ["r²SCAN single point with independent-particle optics (5 atoms, 686 k-points, 69 bands, k·p interpolation between the k-points): 43 s on 4 vCPUs (AMD EPYC)."]}}